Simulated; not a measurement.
{"what": "The least recoil energy that knocks F off a surface, as in sputtering and in the ion step of plasma atomic layer etching", "surface": "bare cubic TaN(100), then modified (added F: 2 in the cell, or 2.6 per nm²)", "kick": "It's given to the F atom, along the outward normal.", "series": "Other records change the material, its ending, the modifier, its coverage, the kicked atoms or the angle.", "method": "Born–Oppenheimer molecular dynamics in plane-wave PAW DFT, with r²SCAN in VASP, a cutoff of 400 eV and no dipole correction. It has a shifted 2×2 mesh, Gaussian smearing of 0.2 eV, whose free energy it follows, and the PAW files F, N and Ta_pv.", "search": "The kicked atoms are given one common velocity, and the rest start still, at 0 K. Velocity Verlet moves them on VASP's forces, with no thermostat and a time step that keeps each move under about 0.1 Å. As bonds stretch, the electrons are solved again from spin-polarised starts, and a lower state is taken. A trial near the threshold then goes back to about where that state became the lower. The energy that it still gains is added to the outward motion of the kicked atoms and their ligands. A trial ends once the leading atom has turned back, or has come clear, with whatever it carries, by 2.5 Å more than the covalent radii's sum and at least 4 Å, or by 0.8 Å less once it's over the whole slab and pulled by under 0.2 eV/Å. One that does neither in 1.6 ps or 700 steps, or that nears the slab's next image, counts as not leaving. One that is clear counts as leaving if it has energy to spare. That is its kinetic energy along the normal, less the binding that remains and the numerical drift of the total energy, of which a hot molecule, or one with atoms that weren't kicked, is charged only its rise's share. The binding comes from the slab and the fragment calculated apart, each neutral and as it stands. Kicks are tried until one that takes it off and one that doesn't lie within 6%. That assumes that a stronger kick never does less, which can fail where the atom runs into others or can take them with it. Where that seemed likely, a weaker kick was tried too.", "limits": "This is one site and one direction, and counts only the first flight. What leaves is taken to be neutral, and the electrons stay in their lowest state that was found. Their total spin is free to change, which a real flight may be too quick for, and would then cost more. There are no vibrations, which would spread the threshold, and no spin–orbit coupling, which would lower it for a heavy open-shell atom. It isn't the ion energy at which sputtering begins, since an ion passes on only part of its energy, and that has to be turned outwards.", "check_against_measurements": "Three thresholds in r²SCAN were checked against electron-beam damage. A threshold's largest part is the energy to free an atom, which was checked by 24 elements' cohesive energies, without zero-point or spin–orbit terms. In r²SCAN those are a mean of 0.36 eV (6%) off, and the differences between elements 0.51 eV (25%), of which 94% have the right sign. The three thresholds meet the marks that were set beforehand, and those differences miss theirs, of 20%. Neither check has a surface of this sort, so it's unchecked.", "slab": "Ta₃₂F₂N₃₂, over 77 Å². The slab was cut from the bulk crystal, with 4 atomic layers. The lowest 2 are held at the bulk's places. The modified layer is the lowest, in r²SCAN+rVV10 in our DFT code, of those that learned potentials proposed after 6,453 trial structures. A plasma leaves a layer that is less ordered, and often thicker. A search found a rearranged form of the unmodified surface that r²SCAN+rVV10 puts 0.93 eV a cell lower, which wasn't used. Its lattice is r²SCAN+rVV10's, from our DFT code. Its free atoms were relaxed in r²SCAN in VASP, to a largest force of 0.04 eV/Å.", "threshold_in_r²SCAN": {"eV": 6.1, "between_eV": [5.996, 6.326], "found": "where the spare energy vanishes, by interpolation", "the_F_leaves_just_above_it_as": "F", "ratio_to_the_frozen_removal_energy": 0.99}, "doubts": ["Some of these results are doubtful; see the notes after them."], "the_kicked_atoms": {"about": "In r²SCAN, before the kick. Bonds are judged by distance, up to 1.25 times the covalent radii's sum, but none is counted between a compound's cations, and only one for an H on a non-metal. Bader's charges scatter by about 0.1 e between like atoms.", "kicked_mass_Da": 19.0, "depth_of_the_F_under_the_highest_atom_Å": 0.0, "bonds_to_the_rest_Å": {"F–Ta": [1.93]}, "Bader_charges_e": {"the_kicked_F": -0.7, "mean_of_the_atoms_that_hold_it": {"Ta": 2.21}}}, "frozen_removal_energy": {"about": "The energy to take the kicked atoms far away with every atom frozen, theirs and the slab's, as single points on the r²SCAN structure. The slab and the free atoms are each neutral, and each the lowest that a few starting spins led to. The other methods start from r²SCAN's electronic states, and only rVV10 has long-range dispersion. Nothing relaxes, so it's more than a desorption energy.", "eV": {"r²SCAN": 6.15, "r²SCAN+rVV10": 6.2, "PBEsol": 6.33, "RPBE": 5.79}, "the_methods": "agree that it costs energy", "spread_eV": 0.54, "spread_%_of_r²SCAN's": 8.7, "moments_in_r²SCAN_μB": {"free F": 1, "the slab that is left": 0.1}}, "trials_in_r²SCAN": [{"kick_eV": 5.996, "outcome": "F comes clear, but would fall back", "after_fs": 60, "steps_calculated": 33, "highest_rise_Å": 2.93, "kinetic_energy_along_the_normal_eV": 1.16, "binding_that_remains_eV": 1.34, "spare_eV": -0.1, "gained_by_changes_of_spin_state_eV": 0.01, "drift_of_the_total_energy_%_of_the_kick": -1.3}, {"kick_eV": 6.326, "outcome": "F leaves", "after_fs": 56, "steps_calculated": 33, "highest_rise_Å": 2.94, "kinetic_energy_along_the_normal_eV": 1.49, "binding_that_remains_eV": 1.35, "spare_eV": 0.22, "gained_by_changes_of_spin_state_eV": 0.01, "drift_of_the_total_energy_%_of_the_kick": -1.1}, {"kick_eV": 8.91, "outcome": "F leaves", "after_fs": 38, "steps_calculated": 32, "highest_rise_Å": 2.86, "kinetic_energy_along_the_normal_eV": 4.13, "binding_that_remains_eV": 1.41, "spare_eV": 2.75, "gained_by_changes_of_spin_state_eV": 0.01, "drift_of_the_total_energy_%_of_the_kick": -0.3}], "the_slowest_flight_that_left": {"about": "In r²SCAN, after the kick of 6.326 eV. The rise, the kinetic energy and the pull are along the normal, for the centre of mass of the kicked atoms with any ligands that hung on them, less any that have broken away. Their moment is that within the PAW spheres, which hold only part of it.", "columns": ["fs", "rise_Å", "kinetic_energy_eV", "the_cell's_potential_energy_eV", "pull_back_eV_per_Å", "moment_μB"], "rows": [[6.99, 0.54, 5.0, 1.33, 3.31, 0.0], [15.15, 1.07, 3.49, 2.8, 2.4, 0.0], [23.18, 1.51, 2.6, 3.67, 1.63, 0.01], [34.36, 2.04, 1.98, 4.27, 0.74, 0.26], [46.91, 2.58, 1.65, 4.59, 0.51, 0.36]], "hardest_pull_eV_per_Å": 3.31, "at_a_rise_of_Å": 0.54, "as_F_comes_clear": {"angle_from_the_normal_deg": 2, "kinetic_energy_of_its_sideways_motion_eV": 0.0, "kinetic_energy_of_the_slab_eV": 0.06, "largest_move_of_an_atom_of_the_slab_Å": 0.22}}, "least_energy_of_a_particle_that_could_give_the_kick": {"about": "By the kinematics of one elastic head-on collision, from the r²SCAN threshold. They hold only for one direct hit from behind the atom, as by an electron that has crossed a thin foil, and aren't thresholds for a plasma's ions.", "an_ion_eV": {"He": 10.6, "Ne": 6.11, "Ar": 6.98, "Kr": 10.1, "Xe": 13.8}, "an_electron_keV": 50.3}, "tests_of_the_method": {"The frozen removal energy in r²SCAN on a shifted 4×4 mesh": {"eV": 6.09, "difference_eV": -0.06, "difference_%": -1.0}}, "structure": {"about": "In Å, with atoms counted from 0.", "cell": [[8.774, 0.0, 0.0], [0.0, 8.774, 0.0], [0.0, 0.0, 22.6]], "symbols": ["Ta", "Ta", "Ta", "Ta", "Ta", "Ta", "Ta", "Ta", "N", "N", "N", "N", "N", "N", "N", "N", "Ta", "Ta", "Ta", "Ta", "Ta", "Ta", "Ta", "Ta", "N", "N", "N", "N", "N", "N", "N", "N", "Ta", "Ta", "Ta", "Ta", "Ta", "Ta", "Ta", "Ta", "N", "N", "N", "N", "N", "N", "N", "N", "Ta", "Ta", "Ta", "Ta", "Ta", "Ta", "Ta", "Ta", "N", "N", "N", "N", "N", "N", "N", "N", "F", "F"], "positions": [[2.194, 4.387, 2.0], [4.387, 6.581, 2.0], [2.194, 0.0, 2.0], [4.387, 2.194, 2.0], [6.581, 4.387, 2.0], [0.0, 6.581, 2.0], [6.581, 0.0, 2.0], [0.0, 2.194, 2.0], [4.387, 4.387, 2.0], [6.581, 6.581, 2.0], [4.387, 0.0, 2.0], [6.581, 2.194, 2.0], [0.0, 4.387, 2.0], [2.194, 6.581, 2.0], [0.0, 0.0, 2.0], [2.194, 2.194, 2.0], [4.387, 4.387, 4.194], [6.581, 6.581, 4.194], [4.387, 0.0, 4.194], [6.581, 2.194, 4.194], [0.0, 4.387, 4.194], [2.194, 6.581, 4.194], [0.0, 0.0, 4.194], [2.194, 2.194, 4.194], [6.581, 4.387, 4.194], [0.0, 6.581, 4.194], [6.581, 0.0, 4.194], [0.0, 2.194, 4.194], [2.194, 4.387, 4.194], [4.387, 6.581, 4.194], [2.194, 0.0, 4.194], [4.387, 2.194, 4.194], [6.459, 4.537, 6.404], [0.147, 6.48, 6.402], [6.493, 0.139, 6.495], [0.126, 2.09, 6.499], [2.106, 4.527, 6.495], [4.513, 6.477, 6.499], [2.072, 0.15, 6.404], [4.534, 2.093, 6.402], [-0.124, 4.278, 6.384], [2.341, 6.746, 6.405], [-0.103, -0.117, 6.455], [2.348, 2.346, 6.405], [4.284, 4.27, 6.455], [6.735, 6.733, 6.405], [4.263, -0.109, 6.384], [6.728, 2.359, 6.405], [0.055, 4.352, 8.439], [2.248, 6.518, 8.458], [-0.028, 0.12, 8.676], [2.1, 2.19, 8.457], [4.359, 4.507, 8.676], [6.487, 6.578, 8.457], [4.443, -0.036, 8.439], [6.635, 2.131, 8.458], [2.194, 4.35, 8.791], [4.363, 6.666, 8.866], [2.208, -0.005, 8.613], [4.403, 2.183, 8.596], [6.595, 4.383, 8.613], [0.016, 6.57, 8.596], [6.581, -0.036, 8.791], [-0.024, 2.279, 8.866], [4.445, 4.352, 10.596], [0.058, -0.035, 10.596]], "held_atoms": [0, 1, 2, 3, 4, 5, 6, 7, 8, 9, 10, 11, 12, 13, 14, 15, 16, 17, 18, 19, 20, 21, 22, 23, 24, 25, 26, 27, 28, 29, 30, 31], "kicked_atoms": [64], "direction_of_the_kick": [0, 0, 1], "moves_of_over_0.2_Å_by_the_end_of_the_trial_at_6.326_eV": {"N 44": [0.01, -0.01, 0.22], "F 64": [-0.02, 0.07, 2.94]}}, "notes_on_the_results": {"doubts": ["At 5.996 eV much binding remained where the trajectory stopped, 1.34 eV (22% of the kick). That usually means that the fragment still shares charge with the slab, which r²SCAN exaggerates. Any further loss to the slab is neglected.", "At 6.326 eV much binding remained where the trajectory stopped, 1.35 eV (21% of the kick). That usually means that the fragment still shares charge with the slab, which r²SCAN exaggerates. Any further loss to the slab is neglected."]}, "run_times": ["r²SCAN relaxation in VASP (66 atoms): 1,268 s on 32 vCPUs (Intel Xeon).", "single point in VASP (r²SCAN), 7 runs (65 to 66 atoms): 269 to 2,003 s each on 32 vCPUs (AMD EPYC, Intel Xeon).", "single points of a free atom or molecule in VASP, in several spin states (r²SCAN) (1 atoms): 45 s on 16 vCPUs (AMD EPYC).", "a leg of a r²SCAN trajectory in VASP, 9 runs (66 atoms): 3,035 to 8,034 s each on 32 vCPUs (AMD EPYC, Intel Xeon).", "single points in VASP (r²SCAN, r²SCAN+rVV10, PBEsol, RPBE), 2 runs (65 to 66 atoms): 372 to 862 s each on 32 vCPUs (AMD EPYC, Intel Xeon).", "single points of a free atom or molecule in VASP, in several spin states (r²SCAN, r²SCAN+rVV10, PBEsol, RPBE) (1 atoms): 59 s on 16 vCPUs (AMD EPYC).", "r²SCAN single point in VASP, with Bader's charges by critic2 (66 atoms): 296 s on 32 vCPUs (AMD EPYC)."]}